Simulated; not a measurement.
{"material": "amorphous SiO₂/largely crystalline HfO₂ with an oxide layer of 75% W and 25% Nb", "family": "dipole layers between amorphous silica and largely crystalline hafnia", "design": {"dopant": "W", "codopant": "Nb", "share": 25}, "added_cations_1e14_per_cm2": {"Nb": 1.81, "W": 5.44}, "method": "Learned potentials made this structure. NEP89 quenched the two films, and PET-MAD relaxed them, and then, with every mass set to 25 u, melted the middle of the stack at 5000 K, held it at 3200 K for 4.5 ps, cooled it to 1400 K in 9 ps and then to 100 K, and relaxed it. r²SCAN at 500 eV (PAW, Γ point, dipole correction) then relaxed it for up to 12 steps, towards 0.12 eV/Å. Atoms tagged 0 stayed where the potentials put them, and those tagged 2 moved as one body. The undoped stacks' and crystalline oxides' values were calculated beforehand in the DFT code, with the same PAW files. A threshold shift is the vacuum step of a blank, which is the same stack with a layer of HfO₂, less this stack's.", "check_against_measurements": "This method missed its check: for six elements, differences between mean shifts were 0.32 V off, where 0.25 was allowed and predicting no change gives 0.44. That supports a large change's direction, and not its size. The other quantities are unchecked. No measured shift was compared for Nb. No measured shift was compared for W.", "limits": "There is no silicon channel, gate metal or fixed charge, and the layer was put at the interface by hand. The potentials have no explicit long-range electrostatics. PET-MAD's energies favour large dipoles more than r²SCAN's do, so it probably exaggerates differences between layers. The slab's free faces can set its gap. The melt's height is fixed by an assumed volume for each oxide, which the added thickness mostly repeats.", "note": "This is one small glass. Its step scatters from glass to glass by 0.6 to 1.2 V, depending on the layer, so only the mean of many is a prediction. A state's shares are as the DFT code divides it among the atoms, and another division would give other shares.", "zero_of_the_shifts": "The blank only adds HfO₂ to HfO₂, which should shift nothing, yet its vacuum step lies 0.26 ± 0.05 V from that of the stack with no layer, for an unknown cause. So the zero of these shifts is unsure by about that much, and those from the blank were mostly more negative than the measured ones. This layer's mean shift is negative from the blank and positive from the stack with no layer, so the calculation doesn't show which way it moves a threshold.", "threshold_shift_of_all_cells_V": {"mean": -0.154, "standard_error": 0.077, "cells": 127, "mean_from_the_stack_with_no_layer": 0.11}, "r2SCAN": {"vacuum_step_hafnia_less_silica_eV": -0.874, "slab_gap_eV": 3.074, "highest_filled_state_shares": {"O": 0.96, "Si": 0.0, "Hf": 0.04, "Nb": 0.0, "W": 0.0}, "lowest_empty_state_shares": {"O": 0.37, "Si": 0.02, "Hf": 0.01, "Nb": 0.19, "W": 0.42}, "threshold_shift_V": -0.271, "largest_force_left_eV_per_angstrom": 0.119, "dopants": {"Nb": {"effective_coordination_number": 4.44, "oxygen_bond_angstrom": 1.914, "share_of_its_oxygens_on_Si": 0.0, "share_of_its_oxygens_on_Hf": 0.33}, "W": {"effective_coordination_number": 4.1, "oxygen_bond_angstrom": 1.802, "share_of_its_oxygens_on_Si": 0.31, "share_of_its_oxygens_on_Hf": 0.31}}, "Si_O_Si_bridges": 44, "oxygens_on_one_Si": 8, "O_O_bonds": 0}, "structure_from_the_learned_potentials": {"cell_angstrom": [10.5, 10.5, 30.0], "elements": "O O O O O O O O O Si O O Si Si O Si Si Si O O O O O O O Si O O O O O Si O O O O O O O O O O Si Si Si O Si O O O Si O O O Si Si O O Si Si Si O Si O Si Si O O Si O Si Si O Hf O O Hf Hf Hf O O Hf Hf O O O O Hf O O O O Hf Hf Hf Hf Hf O O O O Hf Hf O O O Hf O Hf O O O Hf Hf O O Hf O O Hf O Hf O O O Hf Hf O O O O O O Hf O O O O O O O O O O O O Nb O W W O O Nb O O O O O O O W O O W O O O W O O O O O W O", "tags": "0110111011010100010100100010011100100001110011011111110100010000010011112111221212211112112211111122211222221222112122222212122111112212221211111111111111111111111111111111111", "positions_angstrom": [[2.528, 2.356, 7.573], [2.472, 0.677, 11.738], [9.591, 0.809, 9.947], [9.384, 2.866, 5.3], [7.253, 8.069, 20.452], [0.343, 5.045, 11.486], [1.141, 9.55, 14.912], [5.701, 1.542, 7.958], [4.325, 1.851, 10.162], [2.33, 8.394, 9.483], [9.777, 0.232, 5.57], [1.927, 7.363, 10.698], [1.121, 2.605, 8.347], [9.326, 4.527, 11.142], [4.651, 5.591, 5.03], [5.046, 5.304, 8.185], [5.757, 1.38, 6.346], [10.187, 9.88, 9.45], [10.267, 6.33, 7.386], [9.152, 2.907, 11.294], [6.161, 8.542, 7.688], [0.676, 4.146, 8.19], [5.786, 9.647, 12.831], [8.3, 8.687, 6.018], [2.06, 7.514, 8.171], [2.782, 2.344, 5.954], [1.157, 1.638, 13.91], [6.246, 7.569, 5.245], [6.214, 5.723, 7.153], [9.718, 8.672, 10.427], [1.326, 9.703, 9.413], [1.259, 6.367, 11.819], [2.756, 3.814, 5.267], [6.211, 10.37, 5.871], [7.082, 2.227, 9.948], [10.495, 1.789, 7.506], [9.468, 9.701, 8.024], [2.093, 6.323, 5.861], [4.251, 1.66, 5.732], [3.901, 8.871, 9.428], [1.578, 2.264, 9.866], [6.379, 8.787, 10.384], [6.706, 8.83, 6.191], [8.045, 3.649, 5.887], [5.113, 10.094, 14.237], [3.541, 10.495, 14.015], [3.29, 5.213, 5.849], [8.222, 8.571, 12.453], [1.291, 2.934, 16.049], [5.05, 6.616, 9.181], [2.852, 1.992, 10.864], [5.416, 4.001, 9.067], [7.676, 0.438, 11.609], [0.168, 7.322, 12.587], [1.117, 7.121, 6.9], [8.374, 1.587, 10.696], [1.428, 1.684, 5.306], [7.371, 4.934, 5.058], [9.78, 4.975, 8.152], [3.553, 4.475, 12.761], [6.162, 5.963, 5.548], [6.855, 2.518, 5.91], [9.676, 9.382, 6.454], [8.59, 4.231, 7.327], [10.389, 1.69, 5.874], [5.411, 8.226, 9.15], [3.717, 4.89, 7.379], [0.492, 8.458, 6.208], [7.0, 9.456, 11.776], [9.128, 5.105, 9.632], [5.599, 2.409, 9.306], [9.809, 8.606, 12.053], [3.516, 9.141, 24.97], [3.669, 4.342, 19.493], [8.813, 4.768, 14.694], [0.158, 0.446, 17.218], [1.767, 2.74, 24.539], [1.768, 7.989, 24.537], [10.471, 4.285, 19.624], [7.019, 6.7, 24.906], [1.763, 5.308, 19.432], [3.516, 5.325, 23.439], [5.267, 7.988, 24.538], [1.821, 0.223, 19.405], [9.09, 2.674, 18.749], [3.314, 2.867, 20.813], [7.098, 0.682, 17.465], [0.021, 0.076, 23.438], [9.658, 7.242, 15.711], [7.192, 2.855, 20.563], [0.015, 3.891, 24.963], [5.266, 9.456, 23.15], [1.698, 1.634, 20.821], [5.281, 1.666, 20.783], [5.331, 6.895, 20.793], [0.168, 9.483, 19.491], [6.919, 4.073, 18.912], [8.661, 5.241, 19.514], [0.018, 6.701, 24.906], [3.518, 1.451, 24.912], [1.768, 4.205, 23.148], [6.935, 9.626, 19.17], [3.484, 9.466, 19.662], [8.769, 9.46, 23.146], [1.769, 1.478, 22.958], [8.77, 6.73, 22.951], [8.767, 2.738, 24.532], [0.018, 9.143, 24.963], [8.752, 1.535, 20.788], [7.014, 3.889, 24.959], [5.264, 1.476, 22.952], [7.018, 1.45, 24.902], [8.692, 6.715, 20.903], [1.795, 6.878, 20.801], [5.267, 6.728, 22.954], [8.773, 10.467, 19.469], [5.265, 2.739, 24.533], [8.766, 4.208, 23.144], [8.773, 1.48, 22.95], [0.017, 5.324, 23.437], [1.77, 6.727, 22.954], [7.017, 0.073, 23.437], [0.047, 0.283, 21.286], [3.517, 3.892, 24.965], [6.508, 6.05, 14.48], [7.016, 5.325, 23.437], [3.517, 0.074, 23.443], [0.036, 5.542, 21.31], [1.174, 2.702, 18.779], [3.392, 4.171, 17.407], [3.622, 5.578, 21.194], [3.526, 0.366, 21.304], [1.77, 9.453, 23.146], [8.768, 7.991, 24.534], [5.062, 8.144, 19.146], [3.517, 6.7, 24.909], [0.018, 1.45, 24.909], [5.265, 4.206, 23.143], [1.849, 8.21, 19.3], [7.018, 9.141, 24.962], [6.983, 0.399, 21.288], [10.455, 2.827, 21.024], [6.955, 5.694, 21.414], [7.639, 5.566, 17.148], [6.802, 3.192, 14.305], [2.578, 5.773, 12.595], [10.436, 2.233, 17.363], [3.476, 4.018, 14.349], [2.484, 4.267, 15.892], [7.124, 1.768, 16.11], [1.623, 5.732, 15.74], [10.19, 4.586, 17.316], [10.08, 9.176, 16.109], [5.44, 5.44, 19.307], [8.886, 2.176, 15.985], [0.199, 9.9, 12.517], [4.466, 6.634, 16.841], [6.537, 3.191, 17.0], [5.238, 0.207, 19.407], [5.129, 8.816, 15.224], [4.992, 8.255, 17.008], [5.175, 2.961, 19.189], [9.849, 8.598, 17.9], [6.848, 4.738, 13.457], [2.993, 3.293, 11.84], [3.666, 9.37, 17.492], [6.772, 8.586, 17.434], [9.12, 5.583, 16.218], [8.693, 9.958, 15.44], [5.93, 0.83, 14.957], [10.335, 7.985, 20.785], [8.113, 5.122, 12.092], [5.174, 4.693, 12.533], [1.713, 0.12, 13.455], [3.557, 8.065, 21.155]]}, "structure_after_r2SCAN": {"cell_angstrom": [10.5, 10.5, 30.0], "elements": "O O O O O O O O O Si O O Si Si O Si Si Si O O O O O O O Si O O O O O Si O O O O O O O O O O Si Si Si O Si O O O Si O O O Si Si O O Si Si Si O Si O Si Si O O Si O Si Si O Hf O O Hf Hf Hf O O Hf Hf O O O O Hf O O O O Hf Hf Hf Hf Hf O O O O Hf Hf O O O Hf O Hf O O O Hf Hf O O Hf O O Hf O Hf O O O Hf Hf O O O O O O Hf O O O O O O O O O O O O Nb O W W O O Nb O O O O O O O W O O W O O O W O O O O O W O", "tags": "0110111011010100010100100010011100100001110011011111110100010000010011112111221212211112112211111122211222221222112122222212122111112212221211111111111111111111111111111111111", "positions_angstrom": [[2.528, 2.356, 7.573], [2.427, 0.701, 11.696], [9.576, 0.855, 9.924], [9.384, 2.866, 5.3], [6.976, 8.383, 20.322], [0.279, 5.126, 11.492], [0.964, 9.754, 14.889], [5.701, 1.542, 7.958], [4.313, 1.865, 10.159], [2.31, 8.436, 9.46], [9.777, 0.232, 5.57], [1.874, 7.45, 10.691], [1.121, 2.605, 8.347], [9.283, 4.581, 11.122], [4.651, 5.591, 5.03], [5.046, 5.304, 8.185], [5.757, 1.38, 6.346], [10.174, 9.918, 9.447], [10.267, 6.33, 7.386], [9.131, 2.96, 11.286], [6.161, 8.542, 7.688], [0.676, 4.146, 8.19], [5.698, 9.769, 12.747], [8.3, 8.687, 6.018], [2.06, 7.514, 8.171], [2.782, 2.344, 5.954], [1.093, 1.784, 13.796], [6.246, 7.569, 5.245], [6.214, 5.723, 7.153], [9.681, 8.71, 10.409], [1.31, 9.744, 9.373], [1.202, 6.45, 11.8], [2.756, 3.814, 5.267], [6.211, 10.37, 5.871], [7.07, 2.258, 9.941], [10.495, 1.789, 7.506], [9.468, 9.701, 8.024], [2.093, 6.323, 5.861], [4.251, 1.66, 5.732], [3.886, 8.89, 9.396], [1.562, 2.288, 9.862], [6.353, 8.816, 10.367], [6.706, 8.83, 6.191], [8.045, 3.649, 5.887], [5.008, 10.234, 14.141], [3.42, 10.575, 13.972], [3.29, 5.213, 5.849], [8.159, 8.617, 12.43], [1.036, 3.205, 15.879], [5.036, 6.626, 9.17], [2.836, 2.019, 10.853], [5.404, 4.006, 9.066], [7.671, 0.479, 11.592], [0.123, 7.405, 12.581], [1.117, 7.121, 6.9], [8.366, 1.632, 10.687], [1.428, 1.684, 5.306], [7.371, 4.934, 5.058], [9.78, 4.975, 8.152], [3.5, 4.546, 12.699], [6.162, 5.963, 5.548], [6.855, 2.518, 5.91], [9.676, 9.382, 6.454], [8.59, 4.231, 7.327], [10.389, 1.69, 5.874], [5.395, 8.237, 9.141], [3.717, 4.89, 7.379], [0.492, 8.458, 6.208], [6.949, 9.52, 11.752], [9.111, 5.135, 9.607], [5.588, 2.416, 9.303], [9.748, 8.672, 12.034], [3.25, 9.484, 24.801], [3.407, 4.653, 19.351], [8.658, 4.978, 14.535], [-0.092, 0.715, 17.114], [1.502, 3.083, 24.37], [1.502, 8.332, 24.368], [10.214, 4.607, 19.464], [6.753, 7.043, 24.737], [1.506, 5.625, 19.282], [3.251, 5.668, 23.27], [5.002, 8.331, 24.369], [1.572, 0.534, 19.236], [8.863, 2.978, 18.592], [3.055, 3.185, 20.664], [6.884, 0.904, 17.311], [-0.245, 0.418, 23.27], [9.402, 7.503, 15.582], [6.937, 3.169, 20.385], [-0.251, 4.234, 24.794], [5.0, 9.798, 22.981], [1.445, 1.95, 20.652], [5.013, 1.964, 20.608], [5.073, 7.202, 20.64], [-0.089, 9.805, 19.343], [6.648, 4.376, 18.747], [8.403, 5.556, 19.334], [-0.248, 7.044, 24.737], [3.253, 1.794, 24.743], [1.502, 4.547, 22.979], [6.708, 9.939, 19.03], [3.223, 9.768, 19.474], [8.504, 9.802, 22.977], [1.504, 1.821, 22.789], [8.505, 7.073, 22.783], [8.502, 3.081, 24.363], [-0.248, 9.485, 24.794], [8.497, 1.869, 20.628], [6.749, 4.232, 24.79], [4.998, 1.819, 22.783], [6.753, 1.792, 24.734], [8.425, 7.03, 20.737], [1.527, 7.203, 20.634], [5.002, 7.07, 22.785], [8.524, 10.791, 19.329], [5.0, 3.082, 24.364], [8.501, 4.55, 22.976], [8.507, 1.822, 22.781], [-0.249, 5.667, 23.268], [1.504, 7.069, 22.785], [6.752, 0.416, 23.268], [-0.204, 0.612, 21.115], [3.252, 4.235, 24.796], [6.376, 6.24, 14.32], [6.751, 5.667, 23.268], [3.252, 0.417, 23.274], [-0.236, 5.87, 21.137], [0.945, 3.003, 18.636], [3.114, 4.454, 17.281], [3.359, 5.903, 21.036], [3.27, 0.686, 21.125], [1.504, 9.796, 22.977], [8.503, 8.334, 24.365], [4.775, 8.407, 18.994], [3.251, 7.042, 24.74], [-0.248, 1.793, 24.74], [4.999, 4.549, 22.974], [1.576, 8.52, 19.126], [6.752, 9.483, 24.794], [6.72, 0.725, 21.118], [10.2, 3.157, 20.865], [6.697, 6.002, 21.242], [7.392, 5.779, 16.961], [6.667, 3.362, 14.211], [2.531, 5.841, 12.53], [10.213, 2.511, 17.228], [3.402, 4.127, 14.292], [2.281, 4.492, 15.728], [6.922, 2.001, 15.962], [1.473, 5.969, 15.454], [9.996, 4.897, 17.162], [9.845, 9.436, 16.007], [5.18, 5.741, 19.155], [8.68, 2.435, 15.859], [0.114, 9.991, 12.454], [4.262, 6.839, 16.694], [6.306, 3.405, 16.86], [4.985, 0.495, 19.235], [5.069, 8.972, 15.133], [4.786, 8.459, 16.913], [4.908, 3.267, 19.03], [9.55, 8.876, 17.786], [6.757, 4.898, 13.35], [2.962, 3.335, 11.805], [3.435, 9.591, 17.298], [6.566, 8.785, 17.376], [8.889, 5.834, 16.063], [8.494, 10.242, 15.291], [5.76, 1.029, 14.8], [10.068, 8.309, 20.628], [8.029, 5.206, 11.982], [5.095, 4.804, 12.414], [1.612, 0.233, 13.408], [3.28, 8.394, 20.99]]}, "run_times": ["melt and quench of 2 cells with the learned potential PET-MAD, 64 runs (175 atoms): 2,221 to 6,387 s each on 4 vCPUs (AMD EPYC, Intel Xeon).", "r²SCAN relaxation, 128 runs (175 atoms): 112 to 1,471 s each on 16 vCPUs (AMD EPYC, Intel Xeon).", "HSE06 single point, 4 runs (175 atoms): 628 to 1,194 s each on 16 vCPUs (AMD EPYC, Intel Xeon)."]}